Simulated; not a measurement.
{"formula": "La2NiRh", "space_group": "P2_1/m", "property": "relaxed structure and formation energy", "method": {"name": "r²SCAN", "program": "dft", "known_error": "On alloys and other crystals with few anions or none in our tests, it missed measured formation enthalpies by 0.05 eV per atom and volumes by 1.5% on average. Its competing phases and elements may have used any of our builds. Put on one zero, their energies agreed within 0.13 meV per atom in nine of ten, but about one magnetic run in fifty ended in another state."}, "notes": ["A learned potential took the relaxation's first steps, and DFT finished it. No distortion of lower symmetry was looked for, except any that an order of spins or orbitals brings, so the crystal may be unstable against one.", "The hull is built from a list of measured and predicted phases of these elements, in the same method. Most of those were relaxed by a learned potential and then loosely by DFT, which in a few left the potential's cell as it was.", "In our tests the cohesive energies of 22 transition metals missed by 0.4 eV per atom on average, and a compound carries its elements' errors in proportion.", "The states at the Fermi level are averaged over about 0.1 eV.", "A label such as La1 counts that element's sites, in the structure's order.", "The formation energy is relative to double hcp La, ferromagnetic fcc Ni and fcc Rh."], "structure": {"cell": {"a": 6, "b": 4.161, "c": 7.875, "beta": 109.17}, "sites": [["La", "2e", 0.23, 0.25, 0.4324], ["La", "2e", 0.2289, 0.25, 0.9331], ["Ni", "2e", 0.6573, 0.25, 0.7912], ["Rh", "2e", 0.6703, 0.25, 0.2889]], "relaxed_in": "r²SCAN", "before_relaxation": {"source": "a calculated one from the Alexandria database", "space_group": "P2_1/m", "cell": {"a": 5.995, "b": 4.194, "c": 7.951, "beta": 109.48}, "sites": [["La", "2e", 0.2276, 0.25, 0.4313], ["La", "2e", 0.2276, 0.25, 0.9322], ["Ni", "2e", 0.6583, 0.25, 0.7914], ["Rh", "2e", 0.6714, 0.25, 0.2903]]}}, "values": {"formation_energy_eV_per_atom": -0.534, "energy_above_hull_meV_per_atom": 8, "cohesive_energy_eV_per_atom": 5.02, "band_gap_eV": 0.0, "states_at_fermi_level_per_eV_per_atom": 0.6, "unenhanced_sommerfeld_coefficient_mJ_per_K2_per_mol_of_atoms": 1.41, "density_g_per_cm3": 7.86, "volume_Å3_per_atom": 23.21, "magnetic_order": "none", "dimensions_of_bonding": 3, "is_polar": false, "nearest_neighbours_Å": {"Ni–Rh": 2.79, "La–Rh": 2.91}, "neighbours": {"La1": "4 Rh (2 at 2.94, 1 at 3.17 and 1 at 3.20 Å), 3 Ni (2 at 2.94 and 1 at 3.13 Å) and 8 La at 3.70 to 3.95 Å", "La2": "3 Rh (2 at 2.91 and 1 at 3.16 Å), 4 Ni (2 at 2.92, 1 at 3.12 and 1 at 3.24 Å) and 8 La at 3.71 to 3.95 Å", "Ni": "2 Rh at 2.79 Å and 7 La at 2.92 to 3.24 Å", "Rh": "2 Ni at 2.79 Å and 7 La at 2.91 to 3.20 Å"}, "lowest_mixture_of_other_formulas": [{"formula": "La4Rh3", "space_group": "I-43d", "share_of_atoms": 0.583, "formation_energy_eV_per_atom": -0.736, "structure_is_from": "the Materials Project"}, {"formula": "La7Ni16", "space_group": "I-42m", "share_of_atoms": 0.213, "formation_energy_eV_per_atom": -0.278, "structure_is_from": "the Materials Project"}, {"formula": "LaNi", "space_group": "Cmcm", "share_of_atoms": 0.204, "formation_energy_eV_per_atom": -0.264, "structure_is_from": "the Materials Project"}], "energy_above_that_mixture_meV_per_atom": 8}, "notes_on_the_results": {"notes": ["Only estimates put some other structures of this formula higher, so one may still be lower. They rest partly on a stored DFT result in the DFT code's r²SCAN+rVV10, shifted by a fit to the scale of the DFT code's r²SCAN, and partly on a structure that a learned potential relaxed, and DFT didn't. The nearest are in space groups Amm2 and Fm-3m, and are estimated to lie about 5 and 95 meV per atom higher.", "The relaxed crystal is itself among the listed phases, one from Alexandria.", "No lower state came from starting with parallel spins."]}, "run_times": {"relaxation_and_ground_state": ["The learned potential PET-OMat, first guess at the structure, which DFT may not use (8 atoms): 7 s on 4 vCPUs (AMD EPYC).", "r²SCAN single point, 4 runs (8 atoms): from 11 s (50 k-points, spin-polarised) to 25 s (180 k-points, spin-polarised, light settings) on 4 vCPUs (AMD EPYC), summing to 71 s.", "r²SCAN single point (8 atoms, 480 k-points): 11 s on 16 vCPUs (AMD EPYC).", "r²SCAN relaxation (8 atoms, 200 k-points, 6 steps): 21 s on 16 vCPUs (AMD EPYC).", "r²SCAN single point with band energies (8 atoms, 240 k-points, bands at 324 k-points): 15 s on 16 vCPUs (AMD EPYC).", "Together these used 18 vCPU-minutes."]}}